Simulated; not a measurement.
{"material": "amorphous SiO₂/largely crystalline HfO₂ with an oxide layer of 75% Pa and 25% Nb", "family": "dipole layers between amorphous silica and largely crystalline hafnia", "design": {"dopant": "Nb", "codopant": "Pa", "share": 75}, "added_cations_1e14_per_cm2": {"Nb": 1.81, "Pa": 5.44}, "method": "Learned potentials made this structure. NEP89 quenched the two films, and PET-MAD relaxed them, and then, with every mass set to 25 u, melted the middle of the stack at 5000 K, held it at 3200 K for 4.5 ps, cooled it to 1400 K in 9 ps and then to 100 K, and relaxed it. r²SCAN at 500 eV (PAW, Γ point, dipole correction) then relaxed it for up to 12 steps, towards 0.12 eV/Å. Atoms tagged 0 stayed where the potentials put them, and those tagged 2 moved as one body. The undoped stacks' and crystalline oxides' values were calculated beforehand in the DFT code, with the same PAW files. A threshold shift is the vacuum step of a blank, which is the same stack with a layer of HfO₂, less this stack's.", "check_against_measurements": "This method missed its check: for six elements, differences between mean shifts were 0.32 V off, where 0.25 was allowed and predicting no change gives 0.44. That supports a large change's direction, and not its size. The other quantities are unchecked. No measured shift was compared for Nb. No measured shift was compared for Pa.", "limits": "There is no silicon channel, gate metal or fixed charge, and the layer was put at the interface by hand. The potentials have no explicit long-range electrostatics. PET-MAD's energies favour large dipoles more than r²SCAN's do, so it probably exaggerates differences between layers. The slab's free faces can set its gap. The melt's height is fixed by an assumed volume for each oxide, which the added thickness mostly repeats.", "note": "This is one small glass. Its step scatters from glass to glass by 0.6 to 1.2 V, depending on the layer, so only the mean of many is a prediction. A state's shares are as the DFT code divides it among the atoms, and another division would give other shares.", "zero_of_the_shifts": "The blank only adds HfO₂ to HfO₂, which should shift nothing, yet its vacuum step lies 0.26 ± 0.05 V from that of the stack with no layer, for an unknown cause. So the zero of these shifts is unsure by about that much, and those from the blank were mostly more negative than the measured ones. This layer's mean shift is negative from the blank and positive from the stack with no layer, so the calculation doesn't show which way it moves a threshold.", "threshold_shift_of_all_cells_V": {"mean": -0.155, "standard_error": 0.06, "cells": 128, "mean_from_the_stack_with_no_layer": 0.11}, "r2SCAN": {"vacuum_step_hafnia_less_silica_eV": -1.895, "slab_gap_eV": 3.092, "highest_filled_state_shares": {"O": 0.96, "Si": 0.03, "Hf": 0.0, "Pa": 0.0, "Nb": 0.0}, "lowest_empty_state_shares": {"O": 0.12, "Si": 0.0, "Hf": 0.01, "Pa": 0.87, "Nb": 0.0}, "threshold_shift_V": 0.218, "largest_force_left_eV_per_angstrom": 0.061, "dopants": {"Nb": {"effective_coordination_number": 5.3, "oxygen_bond_angstrom": 1.956, "share_of_its_oxygens_on_Si": 0.08, "share_of_its_oxygens_on_Hf": 0.83}, "Pa": {"effective_coordination_number": 5.78, "oxygen_bond_angstrom": 2.211, "share_of_its_oxygens_on_Si": 0.21, "share_of_its_oxygens_on_Hf": 0.61}}, "Si_O_Si_bridges": 42, "oxygens_on_one_Si": 12, "O_O_bonds": 0}, "structure_from_the_learned_potentials": {"cell_angstrom": [10.5, 10.5, 30.0], "elements": "O O O O Si O O Si Si Si O O Si O O O O Si Si O O O O O Si Si O Si O O O O O Si Si Si O Si Si Si Si O O O O O O Si O O O O O O O O O O Si Si Si O O Si O O Si O O O Si O O O Hf O O Hf O O O Hf O O Hf O Hf Hf O O O O Hf Hf Hf O O O Hf Hf O O O O O O O Hf Hf Hf Hf O O Hf Hf O O O O Hf O O Hf Hf O Hf O Hf O O O Hf O O O O O O Hf O O O O O O Pa Nb O O O O Pa Pa O O O O O Pa O O O Pa O O Pa O O O O O Nb", "tags": "0100101111100111011011101001101010000000011100100110101000010000011011102121121212222122211211122112222222111111122211111211211212121212222212111111111111111111111111111111", "positions_angstrom": [[6.782, 2.084, 7.525], [9.653, 1.781, 16.783], [2.41, 1.189, 8.322], [6.141, 0.869, 5.285], [1.428, 6.284, 11.956], [6.708, 7.78, 6.554], [5.213, 8.795, 10.077], [0.053, 2.041, 10.879], [10.361, 5.075, 9.802], [5.322, 10.26, 10.808], [3.149, 2.982, 12.643], [4.824, 8.987, 5.406], [7.979, 6.825, 6.972], [1.429, 7.89, 12.22], [4.327, 6.269, 9.958], [8.219, 8.272, 10.934], [10.348, 5.186, 8.207], [2.503, 0.432, 9.789], [8.193, 7.099, 9.83], [9.706, 1.882, 7.928], [1.465, 1.317, 10.642], [9.483, 8.507, 13.307], [9.023, 5.801, 10.333], [5.014, 4.557, 7.722], [3.78, 4.248, 11.873], [10.426, 5.354, 6.592], [1.465, 5.712, 6.14], [0.321, 1.142, 13.669], [2.101, 9.405, 9.379], [2.702, 5.34, 8.418], [10.453, 3.534, 10.289], [10.083, 3.88, 6.035], [5.71, 2.082, 20.96], [9.359, 0.531, 8.762], [7.016, 2.098, 5.912], [4.957, 0.007, 6.014], [5.346, 5.989, 5.464], [6.513, 0.741, 8.382], [1.21, 9.049, 8.046], [5.143, 7.518, 6.073], [9.977, 2.309, 6.381], [6.678, 6.584, 9.74], [9.426, 1.027, 10.286], [5.171, 4.613, 12.657], [9.336, 6.486, 6.096], [7.905, 10.429, 8.401], [3.794, 0.348, 10.761], [2.366, 6.455, 7.291], [0.948, 1.643, 6.046], [2.846, 5.554, 12.229], [6.075, 0.906, 9.907], [7.331, 5.355, 7.161], [9.165, 9.665, 16.668], [8.602, 1.874, 5.572], [3.984, 3.838, 10.274], [1.222, 7.476, 7.836], [6.362, 3.542, 5.512], [3.753, 7.246, 6.937], [2.174, 0.802, 6.726], [5.451, 7.255, 10.545], [5.979, 4.816, 6.442], [10.334, 9.829, 8.321], [5.356, 10.391, 7.611], [4.13, 4.898, 9.039], [1.809, 9.721, 6.698], [1.066, 5.94, 10.429], [0.619, 8.705, 13.392], [3.577, 0.885, 5.906], [10.319, 2.066, 12.464], [5.77, 7.317, 12.157], [8.983, 0.591, 15.923], [8.545, 7.534, 8.292], [7.553, 5.714, 22.888], [0.962, 5.515, 15.772], [2.302, 6.833, 23.185], [0.928, 10.485, 18.812], [7.136, 7.344, 18.655], [9.304, 1.582, 23.186], [0.835, 2.696, 18.706], [7.551, 8.24, 22.696], [6.621, 9.895, 17.639], [4.052, 4.25, 24.285], [4.043, 2.993, 22.702], [5.802, 8.206, 24.648], [2.301, 1.584, 23.186], [7.601, 6.74, 13.863], [5.804, 6.832, 23.18], [4.051, 9.499, 24.283], [2.304, 5.399, 24.715], [3.806, 1.888, 18.984], [9.198, 4.249, 17.729], [0.549, 8.24, 22.699], [7.736, 8.086, 20.476], [4.066, 3.402, 17.461], [3.724, 3.083, 20.66], [5.805, 5.398, 24.708], [0.55, 2.99, 22.704], [6.128, 6.756, 16.179], [3.252, 2.344, 14.486], [5.803, 1.582, 23.185], [9.303, 2.954, 24.656], [2.299, 8.206, 24.654], [5.802, 0.146, 24.711], [2.303, 0.148, 24.712], [4.051, 0.467, 22.892], [7.551, 2.99, 22.7], [1.12, 10.266, 13.283], [10.471, 8.943, 18.134], [7.396, 8.159, 16.749], [3.923, 8.073, 20.457], [2.71, 0.244, 17.988], [6.865, 4.127, 14.943], [2.19, 1.754, 21.08], [0.552, 9.495, 24.283], [7.553, 9.494, 24.281], [9.303, 0.145, 24.713], [9.339, 6.871, 21.065], [1.864, 4.283, 20.66], [4.063, 3.877, 15.392], [7.896, 3.281, 20.59], [9.051, 9.081, 19.47], [7.553, 0.465, 22.894], [7.41, 8.52, 12.725], [5.747, 5.866, 18.974], [9.301, 8.203, 24.651], [0.575, 5.991, 20.408], [2.28, 7.029, 21.031], [7.554, 4.248, 24.281], [5.674, 7.105, 20.911], [9.301, 5.397, 24.71], [4.336, 4.402, 19.39], [0.553, 4.247, 24.288], [6.983, 4.901, 20.168], [5.801, 2.958, 24.653], [0.678, 6.988, 18.671], [0.553, 0.464, 22.893], [0.554, 5.712, 22.894], [2.301, 2.957, 24.658], [9.304, 6.831, 23.181], [4.044, 8.242, 22.698], [9.073, 7.105, 16.452], [4.051, 5.716, 22.893], [6.474, 9.724, 20.51], [9.785, 4.271, 20.49], [6.174, 10.047, 12.166], [9.702, 6.275, 14.627], [0.558, 2.714, 20.506], [5.546, 1.889, 17.045], [0.252, 5.668, 12.921], [1.913, 8.889, 17.164], [3.822, 9.836, 19.523], [5.926, 0.657, 19.175], [7.607, 3.332, 16.714], [7.512, 2.229, 18.917], [4.676, 0.976, 14.396], [5.89, 4.495, 17.469], [9.413, 1.806, 21.039], [3.665, 6.724, 15.23], [0.492, 3.553, 16.671], [2.711, 1.94, 16.681], [1.219, 2.098, 14.628], [9.536, 0.572, 14.435], [2.42, 6.831, 16.777], [2.477, 4.707, 17.528], [4.051, 7.083, 18.701], [5.583, 5.744, 14.399], [4.208, 10.055, 16.719], [7.479, 1.17, 15.747], [0.898, 7.904, 14.786], [6.663, 9.22, 15.028], [9.486, 4.053, 15.215], [5.648, 0.201, 15.764]]}, "structure_after_r2SCAN": {"cell_angstrom": [10.5, 10.5, 30.0], "elements": "O O O O Si O O Si Si Si O O Si O O O O Si Si O O O O O Si Si O Si O O O O O Si Si Si O Si Si Si Si O O O O O O Si O O O O O O O O O O Si Si Si O O Si O O Si O O O Si O O O Hf O O Hf O O O Hf O O Hf O Hf Hf O O O O Hf Hf Hf O O O Hf Hf O O O O O O O Hf Hf Hf Hf O O Hf Hf O O O O Hf O O Hf Hf O Hf O Hf O O O Hf O O O O O O Hf O O O O O O Pa Nb O O O O Pa Pa O O O O O Pa O O O Pa O O Pa O O O O O Nb", "tags": "0100101111100111011011101001101010000000011100100110101000010000011011102121121212222122211211122112222222111111122211111211211212121212222212111111111111111111111111111111", "positions_angstrom": [[6.782, 2.084, 7.525], [9.778, 1.724, 16.724], [2.41, 1.189, 8.322], [6.141, 0.869, 5.285], [1.462, 6.14, 11.968], [6.708, 7.78, 6.554], [5.198, 8.804, 10.057], [0.008, 2.011, 10.882], [10.33, 5.033, 9.796], [5.294, 10.271, 10.784], [3.174, 2.906, 12.557], [4.824, 8.987, 5.406], [7.979, 6.825, 6.972], [1.47, 7.744, 12.206], [4.322, 6.259, 9.967], [8.201, 8.282, 10.948], [10.348, 5.186, 8.207], [2.482, 0.436, 9.783], [8.193, 7.119, 9.827], [9.706, 1.882, 7.928], [1.438, 1.332, 10.625], [9.517, 8.246, 13.331], [9.038, 5.834, 10.34], [5.014, 4.557, 7.722], [3.842, 4.18, 11.829], [10.426, 5.354, 6.592], [1.465, 5.712, 6.14], [0.363, 0.991, 13.593], [2.091, 9.405, 9.385], [2.702, 5.34, 8.418], [10.333, 3.498, 10.306], [10.083, 3.88, 6.035], [5.78, 2.298, 20.793], [9.359, 0.531, 8.762], [7.016, 2.098, 5.912], [4.957, 0.007, 6.014], [5.346, 5.989, 5.464], [6.513, 0.741, 8.382], [1.21, 9.049, 8.046], [5.143, 7.518, 6.073], [9.977, 2.309, 6.381], [6.679, 6.598, 9.743], [9.397, 0.986, 10.297], [5.235, 4.553, 12.597], [9.336, 6.486, 6.096], [7.905, 10.429, 8.401], [3.769, 0.354, 10.762], [2.366, 6.455, 7.291], [0.948, 1.643, 6.046], [2.903, 5.463, 12.246], [6.061, 0.915, 9.904], [7.331, 5.355, 7.161], [9.172, 9.646, 16.707], [8.602, 1.874, 5.572], [4.015, 3.802, 10.235], [1.222, 7.476, 7.836], [6.362, 3.542, 5.512], [3.753, 7.246, 6.937], [2.174, 0.802, 6.726], [5.437, 7.267, 10.521], [5.979, 4.816, 6.442], [10.334, 9.829, 8.321], [5.356, 10.391, 7.611], [4.13, 4.898, 9.039], [1.809, 9.721, 6.698], [1.092, 5.784, 10.455], [0.644, 8.545, 13.361], [3.577, 0.885, 5.906], [10.284, 1.977, 12.474], [5.74, 7.317, 12.142], [9.061, 0.545, 15.894], [8.545, 7.534, 8.292], [7.599, 5.941, 22.718], [0.638, 5.633, 15.966], [2.347, 7.06, 23.014], [1.018, 10.694, 18.851], [7.272, 7.52, 18.546], [9.349, 1.808, 23.016], [0.939, 2.903, 18.552], [7.597, 8.467, 22.526], [6.528, 9.941, 17.488], [4.097, 4.476, 24.114], [4.089, 3.22, 22.531], [5.847, 8.433, 24.477], [2.347, 1.811, 23.016], [7.419, 6.855, 13.955], [5.849, 7.059, 23.009], [4.096, 9.725, 24.112], [2.35, 5.626, 24.544], [3.882, 2.052, 18.846], [9.201, 4.19, 17.559], [0.594, 8.466, 22.528], [7.743, 8.262, 20.367], [4.12, 3.523, 17.305], [3.787, 3.321, 20.48], [5.85, 5.624, 24.538], [0.595, 3.217, 22.533], [5.977, 6.787, 16.422], [3.342, 2.294, 14.382], [5.848, 1.809, 23.014], [9.348, 3.181, 24.486], [2.345, 8.433, 24.484], [5.847, 0.373, 24.541], [2.348, 0.375, 24.542], [4.097, 0.694, 22.722], [7.597, 3.217, 22.53], [1.093, 10.105, 13.134], [10.482, 9.174, 18.253], [7.35, 8.18, 16.6], [4.02, 8.225, 20.269], [2.713, 0.357, 17.845], [7.103, 4.466, 14.898], [2.256, 1.993, 20.919], [0.597, 9.722, 24.113], [7.598, 9.721, 24.111], [9.348, 0.372, 24.542], [9.373, 7.062, 20.911], [1.919, 4.496, 20.503], [4.234, 3.872, 15.181], [7.893, 3.481, 20.386], [9.045, 9.432, 19.548], [7.598, 0.692, 22.724], [7.341, 8.536, 12.717], [5.782, 6.075, 18.551], [9.347, 8.43, 24.48], [0.619, 6.178, 20.304], [2.342, 7.237, 20.869], [7.599, 4.475, 24.111], [5.725, 7.234, 20.748], [9.346, 5.624, 24.54], [4.371, 4.602, 19.148], [0.598, 4.473, 24.117], [7.018, 5.039, 19.795], [5.846, 3.184, 24.482], [0.653, 7.198, 18.575], [0.598, 0.69, 22.723], [0.6, 5.939, 22.724], [2.346, 3.184, 24.488], [9.35, 7.058, 23.011], [4.089, 8.469, 22.528], [8.935, 7.037, 16.243], [4.097, 5.943, 22.723], [6.346, 9.825, 20.374], [9.83, 4.461, 20.315], [6.132, 10.045, 12.15], [9.516, 6.117, 14.53], [0.599, 2.913, 20.367], [5.604, 1.907, 16.914], [0.317, 5.548, 12.987], [1.824, 9.079, 17.087], [3.883, 9.999, 19.294], [5.916, 0.788, 19.052], [7.671, 3.275, 16.609], [7.534, 2.29, 18.773], [4.857, 1.066, 14.223], [5.976, 4.446, 17.279], [9.467, 2.015, 20.866], [3.669, 6.7, 15.108], [0.59, 3.523, 16.514], [2.737, 2.096, 16.555], [1.328, 1.891, 14.53], [9.619, 0.384, 14.416], [2.268, 7.003, 16.554], [2.596, 4.858, 17.154], [4.057, 7.253, 18.523], [5.519, 5.717, 14.35], [4.12, 10.156, 16.462], [7.574, 1.163, 15.659], [1.004, 7.827, 14.788], [6.682, 9.254, 14.891], [9.612, 3.842, 15.075], [5.677, 0.231, 15.662]]}, "run_times": ["melt and quench of 2 cells with the learned potential PET-MAD, 64 runs (172 atoms): 2,257 to 5,533 s each on 4 vCPUs (AMD EPYC, Intel Xeon).", "r²SCAN relaxation, 128 runs (172 atoms): 308 to 2,374 s each on 16 vCPUs (AMD EPYC, Intel Xeon).", "HSE06 single point, 4 runs (172 atoms): 555 to 691 s each on 16 vCPUs (AMD EPYC)."]}